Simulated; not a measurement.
{"formula": "YCu3Rh4O12", "space_group": "Im-3", "property": "plasma frequency and Fermi velocity", "method": {"name": "r²SCAN+U (U = 3 eV on Cu)", "program": "The DFT code and BoltzTraP2 26.3.1", "known_error": "In our tests on 28 metals, its plasma frequencies missed the measured ones by 13% in the median and were mostly too high, most of all in the magnets Fe and FeSn, at 1.7 and 2.6 times the measured."}, "notes": ["BoltzTraP2 interpolated the bands from 148 irreducible k-points. The sums over the Fermi surface are at 300 K, without spin–orbit coupling. The plasma frequency is Drude's, unscreened. All electrons are taken to have one mean free path λ, which isn't calculated. Correlations that make electrons heavier are left out.", "These figures depend on the U, and this method can leave a real Mott insulator metallic.", "These are the figures of the magnetic order that is given, and can change much with that order.", "The remaining notes are on the crystal's structure and ground state.", "r²SCAN+U can choose the wrong magnetic order, or give one to a crystal that really has none."], "caution": "The crystal's structure or ground state is in some doubt; see the notes after the results.", "structure": {"cell": {"a": 7.438}, "sites": [["Y", "2a", 0, 0, 0], ["Cu", "6b", 0, 0.5, 0.5], ["Rh", "8c", 0.25, 0.25, 0.25], ["O", "24g", 0, 0.1702, 0.3014]], "relaxed_in": "r²SCAN+U (U = 3 eV on Cu)", "starting_structure": "a calculated one from the Alexandria database"}, "values": {"plasma_frequency_eV": 1.49, "rms_fermi_velocity_1e5_m_per_s": 2.47, "resistivity_times_mean_free_path_1e-16_ohm_m2": 57.5, "spin_polarisation_of_current_percent": -100}, "ground_state": {"method": "r²SCAN+U", "program": "dft", "energy_above_hull_meV_per_atom": 44, "magnetic_order": "ferromagnetic", "kind_of_order_is_decided_in_this_method": false}, "notes_on_the_results": {"notes": ["The mean plasma frequency is 0.05 eV for the majority spin and 1.49 eV for the minority spin, which add in squares. In these sums the two spins have 0.00 and 0.14 states per eV and atom. With one relaxation time, the current's spin polarisation is 100%, in favour of the minority spin.", "The remaining notes are on the crystal's structure and ground state.", "The magnetic order is undecided, since the lowest states are too close to rank with confidence.", "The Rh ions lie on a symmetry axis and, by a rough count from the net moment, may have their d level partly filled, and no run started from a Jahn–Teller distortion that alternates from ion to ion. So r²SCAN+U could have missed a gap that needs such a distortion, or an order of the orbitals or charges.", "The ground state's Fermi level lies about 0.6 eV below a gap of about 0.5 eV, with 3 holes between them for every 20 atoms.", "The crystal comes out as a metal with its U, which suits insulators: a U favours moments, and an order of charges or orbitals that would open a gap can be missed.", "The ground state leaves out spin–orbit coupling, which is strong on Rh, and can change or remove the moments, and with them the order and any gap."]}, "run_times": {"this_property": ["r²SCAN+U single point with band energies, 5 runs (20 atoms, 8×8×8 k-mesh, spin-polarised): from 26 s (bands at 24 k-points) to 82 s (bands at 320 k-points) on 16 vCPUs (Intel Xeon), summing to 4.3 min.", "BoltzTraP2, band interpolation and Boltzmann transport, 3 runs (20 atoms): from 4 s (11 bands, 24 irreducible k-points) to 4 s (12 bands, 148 irreducible k-points) on 4 vCPUs (AMD EPYC), summing to 12 s.", "Together these used 69 vCPU-minutes."]}}